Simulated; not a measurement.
{"formula": "Sr2ZrIrO6", "space_group": "I4/m", "property": "dielectric response", "method": {"name": "PBEsol+U (U = 2.5 eV on Ir) perturbation theory, at 0 K", "program": "dft", "known_error": "In our tests of PBEsol on magnetic insulators, nearly all with a U, the electronic permittivity was typically 17% above the measured one (17 crystals, whose mean errors ran from 5 to 40%), and the static one typically 15% off, mostly too high, and at worst by about 43% (19, many measured at room temperature), but no tested crystal had a moment on a 4d or 5d metal."}, "notes": ["HSE06, or a U, can also open a gap in a crystal that is really a metal, and an insulator's response then doesn't apply to it.", "The remaining notes are on the crystal's structure and ground state.", "Without a U, r²SCAN can turn an insulating oxide or halide with moments into a metal.", "The magnetic orders were compared without spin–orbit coupling, which is strong on Ir, and can change which is lowest.", "r²SCAN can give a metal moments that are too large, or that the real one lacks, and can choose the wrong order."], "caution": "Some of these results are doubtful; see the notes after them.", "structure": {"cell": {"a": 5.663, "c": 8.141}, "sites": [["Sr", "4d", 0, 0.5, 0.25], ["Zr", "2a", 0, 0, 0], ["Ir", "2b", 0, 0, 0.5], ["O", "4e", 0, 0, 0.2538], ["O", "8h", 0.2142, 0.2959, 0]], "relaxed_in": "r²SCAN", "starting_structure": "a calculated one, made by putting other elements into a structure from the Materials Project or the Crystallography Open Database and relaxing it with the learned potential PET-OMat"}, "values": {"static_permittivity": null, "electronic_permittivity": null, "ionic_permittivity": null, "refractive_index": null, "principal_refractive_indices": null, "birefringence": null, "reflectance_below_the_gap": null, "electronic_polarisability_Å3_per_formula_unit": null, "static_permittivity_tensor": null, "electronic_permittivity_tensor": null, "born_charges_e": null, "infrared_active_frequencies_cm-1": null, "permittivity_that_each_adds": null, "other_optical_frequencies_cm-1": null, "highest_polar_longitudinal_frequency_cm-1": null}, "ground_state": {"method": "r²SCAN", "program": "dft", "energy_above_hull_meV_per_atom": 0, "magnetic_order": "ferromagnetic"}, "notes_on_the_results": {"notes": ["Those differ slightly, which adds to the error of any difference between the runs, and can by itself fail a check.", "No permittivity is given. In r²SCAN the gap is under 0.3 eV, so the crystal was relaxed again in PBEsol+U, with a U of 2.5 eV on Ir. These results are for that crystal, and the structure that is given is the one from which it began. The new cell is 1.5% smaller. In PBEsol+U the crystal has no gap, so it screens a steady field completely.", "The crystal has no gap in r²SCAN, and a separate run found one of 0.24 eV in HSE06. That gap is from a start with the d or f orbitals filled another way, which ends 2 meV per atom below the usual start, with no atom moved. That gap is without spin–orbit coupling, which could narrow or close it. A run from such a start needn't keep the magnetic order.", "The remaining notes are on the crystal's structure and ground state.", "The Ir ions lie on a symmetry axis and, by a rough count from the net moment, may have their d level partly filled. Uniform strains that split it led to no clearly lower state, but no run started from a Jahn–Teller distortion that alternates from ion to ion. So r²SCAN could have missed a gap that needs such a distortion, or an order of the orbitals or charges.", "Spin–orbit coupling takes the ground state's largest spin moment from 0.46 to 0.15 μB."]}, "run_times": {"this_property": ["PBEsol+U single point, 5 runs (10 atoms, spin-polarised): from 7 s (4×4×4 k-mesh) to 73 s (9×9×9 k-mesh) on 4 vCPUs (AMD EPYC), summing to 2.0 min.", "PBEsol+U search for the lowest filling of the orbitals, 2 runs (10 atoms, 3×3×3 k-mesh, spin-polarised, light settings): 13 to 30 s each on 4 vCPUs (AMD EPYC).", "PBEsol+U single point, 6 runs (10 atoms, 4×4×4 k-mesh, spin-polarised): from 7 s to 24 s (both of those: light settings) on 4 vCPUs (AMD EPYC), summing to 81 s.", "PBEsol+U relaxation, 2 runs (10 atoms, spin-polarised): 18 s (300 k-points, 6 steps) and 47 s (9×9×9 k-mesh, 5 steps) on 16 vCPUs.", "PBEsol+U single point with band energies, 2 runs (10 atoms, 9×9×9 k-mesh, spin-polarised): 9 s (bands at 11 k-points) and 15 s (bands at 242 k-points) on 16 vCPUs (AMD EPYC).", "Together these used 40 vCPU-minutes."]}}